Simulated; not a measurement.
{"formula": "CaP4", "space_group": "P2_1/c", "property": "electronic permittivity and Born charges", "method": {"name": "HSE06 perturbation theory, with the ions held, on the structure from r²SCAN", "program": "dft", "known_error": "In our tests of HSE06 on 19 crystals without moments, the electronic permittivity was typically 2% from the measured one, and at worst 35% too low."}, "notes": ["The indices and the reflectance, at normal incidence, hold well below the gap and above the vibrations, and the polarisability is by Clausius and Mossotti's relation. A single permittivity is a mean over directions, and the single index and the reflectance follow from the mean electronic permittivity. The principal indices are listed lowest first, and the birefringence is their spread.", "Tensors have x along a and y in the plane of a and b, and a Born tensor is that of the atom at its site's listed position, with a row for each direction of the field. An element's sites are numbered in the structure's order.", "The structure's stability wasn't tested in HSE06."], "caution": "Some of these results are doubtful; see the notes after them.", "structure": {"cell": {"a": 5.722, "b": 5.239, "c": 7.814, "beta": 98.23}, "sites": [["Ca", "2a", 0, 0, 0], ["P", "4e", 0.2876, 0.2052, 0.7595], ["P", "4e", 0.4043, 0.5961, 0.1016]], "relaxed_in": "r²SCAN", "starting_structure": "a calculated one from the Alexandria database"}, "values": {"electronic_permittivity": 7.32, "refractive_index": 2.71, "principal_refractive_indices": [2.424, 2.826, 2.846], "birefringence": 0.421, "reflectance_below_the_gap": 0.212, "electronic_polarisability_Å3_per_formula_unit": 18.8, "electronic_permittivity_tensor": [[6.05, 0, -0.58], [0, 8.1, 0], [-0.58, 0, 7.81]], "born_charges_e": [{"site": "Ca", "mean": 2.3, "tensor": [[2.95, 0.38, -0.01], [-0.07, 1.94, -0.1], [-0.09, -0.14, 2.01]]}, {"site": "P1", "mean": -1.4, "tensor": [[-1.15, 0.13, 0.24], [-0.08, -1.42, -0.07], [0.41, 0.16, -1.62]]}, {"site": "P2", "mean": 0.25, "tensor": [[-0.32, 0.52, -0.24], [0.65, 0.45, -0.13], [-0.36, -0.2, 0.61]]}]}, "ground_state": {"method": "r²SCAN", "program": "dft", "energy_above_hull_meV_per_atom": 12, "magnetic_order": "none"}, "notes_on_the_results": {"notes": ["Those differ slightly, which adds to the error of any difference between the runs, and can by itself fail a check.", "The field's first k-mesh was too coarse, so HSE06's response is from a finer one.", "Where the gap without exact exchange is narrow or closed, as it is here, HSE06's electronic permittivity can be far off.", "The remaining notes are on the crystal's structure and ground state.", "At its size, the gap in r²SCAN is typically 20 to 40% too narrow, by our tests, and can be under half the real one."]}, "run_times": {"this_property": ["HSE06 single point (10 atoms, 36 k-points): 10 s on 16 vCPUs (AMD EPYC).", "HSE06 DFPT permittivity and Born charges with their ground state (10 atoms, 36 k-points): 20 min on 16 vCPUs (AMD EPYC).", "r²SCAN DFPT permittivity and Born charges with their ground state (10 atoms, 36 k-points): 54 s on 16 vCPUs (Intel Xeon).", "r²SCAN DFPT permittivity and Born charges with their ground state (10 atoms, 96 k-points, further k-points of its own for the field's response): 23 s on 16 vCPUs (AMD EPYC).", "HSE06 DFPT permittivity and Born charges with their ground state (10 atoms, 144 k-points, further k-points of its own for the field's response): 86 s on 32 vCPUs (AMD EPYC).", "Together these used 6.5 vCPU-hours."]}}